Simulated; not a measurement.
{"formula": "AgCrHfS4", "space_group": "Imma", "property": "altermagnetism and spin splitting", "method": {"name": "r²SCAN", "program": "dft", "known_error": "Its classing of a given order agreed with a second analysis for all 137 antiferromagnets in our tests, so it is as sure as the calculated order and structure."}, "notes": ["In the calculated order, spins are parallel out to 3.68 Å, and opposed in all of the Cr–Cr pairs at 6.39 Å and in 4/5 at 7.37 Å. The real crystal's pattern can be another.", "The values leave out spin–orbit coupling.", "The remaining notes are on the crystal's structure and ground state.", "r²SCAN can choose the wrong magnetic order, or give one to a crystal that really has none."], "caution": "The crystal's structure or ground state is in some doubt; see the notes after the results.", "structure": {"cell": {"a": 7.366, "b": 7.474, "c": 10.364}, "sites": [["Ag", "4e", 0, 0.25, 0.6372], ["Cr", "4c", 0.25, 0.25, 0.25], ["Hf", "4a", 0, 0, 0], ["S", "8h", 0, 0.0351, 0.2439], ["S", "8i", 0.235, 0.25, 0.0131]], "relaxed_in": "r²SCAN", "starting_structure": "a calculated one from the Materials Project"}, "values": {"is_altermagnet": false, "largest_spin_moment_within_a_sphere_μB": 2.79, "best_other_order_less_best_altermagnet_meV_per_magnetic_atom": -33}, "ground_state": {"method": "r²SCAN", "program": "dft", "energy_above_hull_meV_per_atom": 3, "magnetic_order": "antiferromagnetic"}, "notes_on_the_results": {"notes": ["It isn't an altermagnet, since a translation takes one spin's atoms to the other's, which makes the two spins' bands the same at every k-point. Of the orders that were searched, the best altermagnet lies 33 meV per Cr higher. That compares the best order of each sort on the structure and k-points of the search's rougher runs, and so leaves out what each gains by relaxing.", "The remaining notes are on the crystal's structure and ground state.", "The crystal's relaxation began in space group I2_12_12_1 with 14 atoms in the primitive cell, and ended within 0.03 Å of the higher symmetry of space group Imma.", "Learned potentials relaxed some other structures of this formula and put them higher, and DFT didn't calculate them, so one may still be lower.", "Without a U, the gap in r²SCAN of a compound with moments on an open d shell can be several times too narrow."]}}